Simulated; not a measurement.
{"formula": "LuSb2O4I", "space_group": "P4/mmm", "property": "orbital make-up of the electronic states", "method": {"name": "r²SCAN, with Löwdin's projections of the states", "program": "our DFT code", "known_error": "In our tests on 61 crystals, our DFT code and VASP agreed within 0.05 eV on a centre and 1 point on a share nine times in ten, but another choice of orbitals often changes a share by 10 to 60% of itself, and typically moves a centre by 0.1 eV, or by 0.3 for an early metal's d and 0.7 for a metal's p."}, "notes": ["Our DFT code projects the states on free atoms' orbitals, made orthogonal by Löwdin's method, and our own script averages over energy, so counts and shares are approximate.", "A shell's centre is the mean energy of the middle 80% of its filled states, over all its element's atoms, and its marks are the means around their 10% and 90% points. Its count includes its share of the bonds, so a formally empty shell has one too.", "What a shell has below the lowest energy that is counted, as in the 2s bands of N, O and F, is left out, so its count can be short.", "Energies are from the valence-band top, and states are counted down to −12 eV, or −17 for Sb 5s. A shell may have gaps between its marks, so its centre is a mean and needn't be a level. Weight in a distant band can pull a mark far out, and the centre too.", "The shares of the highest filled and the lowest empty state are means over any states that are degenerate with them. Those within 0.3 eV can differ, since a flatter band nearby can outweigh that state.", "The rest of the states lies in shells that aren't named, such as most elements' outer s, or in no orbital, as between the atoms. Most metals' empty p shells aren't projected on, so their neighbours' counts and shares take in part of that weight.", "The d shell of Lu is wide enough to take in part of the neighbours' states, so its weight in the filled states can be too high.", "r²SCAN puts Lu's filled 4f levels too high, so their centre is too shallow.", "These states are calculated without spin–orbit coupling, which would split I 5p, Lu 4f and Sb 5p.", "The remaining notes are on the crystal's structure and ground state.", "With spin–orbit coupling a gap in r²SCAN is usually too narrow, so it needn't be nearer the real one than the gap without."], "structure": {"cell": {"a": 3.79, "c": 9.497}, "sites": [["Lu", "1a", 0, 0, 0], ["Sb", "2h", 0.5, 0.5, 0.2525], ["O", "4i", 0, 0.5, 0.1429], ["I", "1b", 0, 0, 0.5]], "relaxed_in": "r²SCAN", "starting_structure": "a calculated one from the Alexandria database"}, "values": {"filled_shells": {"Lu 5d": {"electrons_per_atom": 1.1, "centre_eV": -4.75, "lower_mark_eV": -7.4, "upper_mark_eV": -2.4}, "Lu 4f": {"electrons_per_atom": 14.0, "centre_eV": -3.62, "lower_mark_eV": -3.9, "upper_mark_eV": -3.2}, "Sb 5s": {"electrons_per_atom": 1.7, "centre_eV": -7.22, "lower_mark_eV": -10.3, "upper_mark_eV": -1.1}, "Sb 5p": {"electrons_per_atom": 1.5, "centre_eV": -4.68, "lower_mark_eV": -6.4, "upper_mark_eV": -1.9}, "O 2p": {"electrons_per_atom": 5.0, "centre_eV": -4.25, "lower_mark_eV": -7.2, "upper_mark_eV": -2.2}, "I 5p": {"electrons_per_atom": 5.4, "centre_eV": -1.79, "lower_mark_eV": -4.1, "upper_mark_eV": -0.4}}, "shares_within_0.3_eV_of_the_valence_band_top_percent": {"I 5p": 86, "O 2p": 7, "Sb 5s": 5, "Sb 5p": 1, "the rest": 1}, "shares_within_0.3_eV_of_the_conduction_band_bottom_percent": {"Sb 5p": 69, "I 5p": 4, "Lu 5d": 4, "O 2p": 3, "Sb 5s": 2, "the rest": 17}, "shares_of_the_highest_filled_state_percent": {"I 5p": 99, "the rest": 1}, "shares_of_the_lowest_empty_state_percent": {"Sb 5p": 73, "Lu 5d": 5, "Sb 5s": 2, "O 2p": 2, "the rest": 19}}, "ground_state": {"method": "r²SCAN", "program": "our DFT code", "energy_above_hull_meV_per_atom": 19, "magnetic_order": "none"}, "notes_on_the_results": {"notes": ["The remaining notes are on the crystal's structure and ground state.", "At its size, the gap in r²SCAN is typically 20 to 40% too narrow, by our tests, and can be under half the real one."]}, "run_times": {"this_property": ["Our DFT code, r²SCAN single point with density of states (8 atoms, 147 k-points, 1,350-point k-mesh for the density of states): 7 s on 16 vCPUs (Intel Xeon)."]}}